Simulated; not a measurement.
{"property": "core-level binding energies and their shifts (XPS)", "surface": "α-cristobalite SiO₂(101) with 4.9 single silanols per nm²", "species": "BF3 (boron trifluoride), adsorbed whole. Its B is bonded to 1 O of the surface. It accepts 1 hydrogen bond.", "structure_from": "r²SCAN+rVV10 in our DFT code relaxed it, after a search with a learned potential. It's the lowest structure found in which the adsorbate stays whole, and its reactions, which may lead lower, weren't searched for. In that functional it lies at -0.71 eV from the clean slab and the free adsorbate.", "series": ["Core levels after adsorption of compounds of B on α-cristobalite SiO₂(101) with 4.9 single silanols per nm², changing the ligands", "Core levels after adsorption of the compounds MF3 on α-cristobalite SiO₂(101) with 4.9 single silanols per nm², changing the central atom M", "Core levels after adsorption of BF3 on hydroxylated crystalline oxides, changing the oxide", "Core levels after adsorption of BF3 on hydroxylated SiO₂, changing its form and face", "Core levels after adsorption of BF3 on the metals, nitrides and oxides that meet in selective deposition, changing the surface", "Core levels after adsorption of BF3 on α-cristobalite SiO₂(101), changing how the surface is ended"], "slab": "The slab was cut from the bulk crystal, with two sheets of tetrahedra. Its lowest layers are held at the bulk's places, and their cut bonds are capped with H. Its top was annealed with the learned potential PET-MAD-S 1.6, and r²SCAN+rVV10 then chose among several forms. Here its cell has 64 O, 32 Si, 16 H, B and 3 F in all, on 1.63 nm², which makes 0.61 of the added species per nm².", "definition": "A binding energy is the energy that takes one electron out of that atom's core shell, with the other electrons relaxed and the nuclei held, as in the main line of an X-ray photoelectron spectrum (XPS). It counts from the clean face's vacuum level, with the substrate's own lines held where they are on the clean face, as spectra are aligned in practice. A measured spectrum counts from the sample's Fermi level, and so lies several eV lower, so it's the distances between the lines here, the substrate's included, that compare with one. A shift is this line less the other, so that a positive one is a higher binding energy. Its initial-state part is the change in the depth of the shell's Kohn–Sham level without a hole, and its final-state part is the rest, which is negative where the hole is better screened. Satellites, multiplets and vibrations are left out.", "method": "Plane-wave PAW DFT in VASP 6.6.1, in r²SCAN, HSE06 and PBEsol, all on that one structure, with a cutoff of 450 eV, real-space projectors, Gaussian smearing of 0.05 eV, the Γ point, and the Coulomb kernel cut off across the vacuum. The PAW files are O, Si_GW, H, B and F. Each energy is the difference of two self-consistent total energies, with and without the hole (ΔSCF). The hole is spherical and has no spin, and the rest of the core is frozen. The runs have no spin. The electron leaves the slab. Our own classical correction turns the thin slab, with a hole in every cell, into a thick solid with one hole. It treats the hole as a charge in a layered dielectric (after Komsa and Pasquarello, Phys. Rev. Lett. 110, 095505, 2013), whose permittivity is the slab's own answer to a field in r²SCAN. With a hole the bands' fillings are held, with few or no empty bands, so VASP's warnings of too few bands and of their order are expected. The energy is minimised until a step gains under 3 meV, or for at most 16 steps (twice, if those still gain over 30), in PBEsol from the ground state's orbitals, and then in each other functional from the last one's. That aims at the state which grows out of the ground state, though where the hole pulls an empty level down, electrons can drift into it. Charges are Bader's, from critic2, and count the hole's own. They're only a rough guide to a shift, since a hole makes its atom's basin swell, and the border between two atoms of one element moves easily. So a species' gain of Bader electrons overstates what the hole draws from the slab, most of all where its atom is bonded to the surface. A bond here is a distance within about 0.4 Å of the sum of two covalent radii.", "scale": "The calculation gives only differences, so each functional is made to match one measured line of each element, which no shift depends on: B 1s at 199.98 eV in BCl3 gas (as given by Beach, 1985); F 1s at 694.31 eV in HF gas (as given by Beach, 1985); O 1s at 539.9 eV in H2O gas (as given by Ozaki et al., 2016); Si 2p3/2 at 107.1 eV in SiH4 gas (our estimate from the 107.3 eV that Ozaki et al., 2016 give for Si 2p, which we take for the doublet's centre).", "known_errors": "Our lab check was on OH, water and small molecules on oxides, half of them on TiO₂. r²SCAN missed 14 measured shifts between two lines of one element in one sample by 0.30 eV on average, or 11% of their mean size (HSE06 by 0.31 eV and PBEsol by 0.29 eV), and by 1.1 at most, and had the right sign in 14 of the 14 of 0.2 eV or more. It missed 4 distances between lines of unlike elements by 0.34 eV on average, or 0.16% (HSE06 by 0.26 eV and PBEsol by 0.53 eV), and by 0.5 at most. That met our own marks. It had no case like this one, with such a species on this sort of substrate, so these values' errors may be larger. On the molecules by which we chose the PAW files, r²SCAN's shifts differed on average from those of all-electron PySCF, whose whole core relaxes, by 0.10 eV for B (3%; 5 molecules; 0.12 eV in the final-state part alone), 0.03 eV for F (3%; 8 molecules; 0.01 eV in the final-state part alone), 0.03 eV for O (2%; 8 molecules; 0.05 eV in the final-state part alone) and 0.18 eV for Si (7%; 6 molecules; 0.11 eV in the final-state part alone). In tests on a few insulators and semiconductors, a line moved by 0.03 eV on average and 0.16 at most with the holes twice as far apart, at the same coverage (21 holes, in PBEsol); by 0.03 eV on average and 0.10 at most with a thicker slab (9 holes, in PBEsol); by 0.01 eV on average and 0.08 at most with a finer k-mesh (15 holes, in PBEsol); by 0.03 eV on average and 0.13 at most with a cutoff of 600 eV and exact projectors (9 holes, in r²SCAN). Between our thin slabs of one compound, the distance of the substrate's own lines from each other varies by up to about 0.4 eV (0.7 in SrTiO₃). No shift of a surface species from a free molecule was checked against measurements, and such a one also has the error of the face's vacuum level. The lines are for this coverage, and include the field of the species in the other cells. In three PBEsol tests outside metals, a quarter of the coverage moved a line by 0.14 to 0.37 eV, or 14 to 27% of the species' change to the vacuum level. A line also depends on its structure: bonds 0.02 Å shorter moved one molecule's Hf 4f by 0.22 eV.", "substrate": {"about": "Its own lines are of a hole on one atom near the clean slab's middle, which is only 4 Å under its outermost atoms, moved by their initial-state shifts to the mean of that element's atoms there.", "binding_energy_eV": {"Si 2p3/2": {"r²SCAN": 108.64, "HSE06": 108.69, "PBEsol": 108.4}, "O 1s": {"r²SCAN": 537.97, "HSE06": 537.95, "PBEsol": 537.94}}, "electronic_permittivity_in_the_slab's_middle_in_r²SCAN": 2.2, "change_of_the_vacuum_level_from_the_clean_face's_in_r²SCAN_eV": 0.42}, "lines": [{"line": "B 1s", "atom": "B1", "which_is": "B in BF3, bonded to 3 F, and to O of the surface", "atoms_like_it_with_itself": 1, "bond_lengths_ang": {"F": [1.34, 1.37, 1.38], "surface O": [1.66]}, "height_over_the_clean_face's_outermost_heavy_atom_ang": 1.4, "binding_energy_eV": {"r²SCAN": 200.7, "HSE06": 200.63, "PBEsol": 200.53}, "shifts": [{"from": "free BF3's B bonded to 3 F", "eV": {"r²SCAN": -2.21, "HSE06": -2.23, "PBEsol": -2.22}, "initial-state_part_in_r²SCAN_eV": -0.61, "final-state_part_in_r²SCAN_eV": -1.6}], "in_r²SCAN": {"bader_charge_without_and_with_the_hole_e": [2.46, 2.35], "species'_gain_of_bader_electrons_with_the_hole": 0.35, "correction_for_the_hole's_images_already_included_eV": 2.2}}, {"line": "F 1s", "atom": "F2", "which_is": "F in BF3, bonded to B", "atoms_like_it_with_itself": 1, "bond_lengths_ang": {"B": [1.34]}, "height_over_the_clean_face's_outermost_heavy_atom_ang": 2.3, "binding_energy_eV": {"r²SCAN": 692.2, "HSE06": 692.18, "PBEsol": 692.16}, "shifts": [{"from": "free BF3's F bonded to B", "eV": {"r²SCAN": -2.61, "HSE06": -2.64, "PBEsol": -2.62}, "initial-state_part_in_r²SCAN_eV": -1.67, "final-state_part_in_r²SCAN_eV": -0.94}], "in_r²SCAN": {"bader_charge_without_and_with_the_hole_e": [-0.83, 0.01], "species'_gain_of_bader_electrons_with_the_hole": 0.09, "correction_for_the_hole's_images_already_included_eV": 2.28}}, {"line": "F 1s", "atom": "F3", "which_is": "F in BF3, bonded to B", "atoms_like_it_with_itself": 2, "bond_lengths_ang": {"B": [1.37]}, "height_over_the_clean_face's_outermost_heavy_atom_ang": 1.1, "binding_energy_eV": {"r²SCAN": 692.33, "HSE06": 692.29, "PBEsol": 692.27}, "shifts": [{"from": "free BF3's F bonded to B", "eV": {"r²SCAN": -2.48, "HSE06": -2.52, "PBEsol": -2.52}, "initial-state_part_in_r²SCAN_eV": -1.25, "final-state_part_in_r²SCAN_eV": -1.23}], "in_r²SCAN": {"bader_charge_without_and_with_the_hole_e": [-0.85, -0.01], "species'_gain_of_bader_electrons_with_the_hole": 0.09, "range_of_the_like_atoms'_initial-state_shifts_from_this_one_eV": [0.0, 0.1], "correction_for_the_hole's_images_already_included_eV": 2.18}}, {"line": "O 1s", "atom": "O4", "which_is": "surface O bonded to H and Si, and to B of the species", "atoms_like_it_with_itself": 1, "bond_lengths_ang": {"H": [0.98], "Si": [1.69], "species B": [1.66]}, "hydrogen_bonds": ["donated to O, 2.18 Å from the H"], "height_over_the_clean_face's_outermost_heavy_atom_ang": 0.0, "binding_energy_eV": {"r²SCAN": 540.22, "HSE06": 540.24, "PBEsol": 540.12}, "shifts": [{"from": "the substrate's own line", "eV": {"r²SCAN": 2.25, "HSE06": 2.29, "PBEsol": 2.18}, "initial-state_part_in_r²SCAN_eV": 1.78, "final-state_part_in_r²SCAN_eV": 0.47}], "in_r²SCAN": {"bader_charge_without_and_with_the_hole_e": [-1.51, null], "correction_for_the_hole's_images_already_included_eV": 2.06}}], "agreement_of_the_functionals": {"shifts_whose_sign_they_agree_on": 4, "shifts_whose_sign_they_disagree_on": 0, "their_mean_span": "0.05 eV, or 2% of the shifts' mean size"}, "clean_face's_top_atoms'_binding_energies_in_r²SCAN_eV": ["O bonded to H and Si, 0.3 Å deep: 538.52", "O bonded to 2 Si, 1.3 Å deep: 538.13", "O bonded to 2 Si, 1.9 Å deep: 538.04", "O bonded to 2 Si, 2.9 Å deep: 537.98"], "structure": {"about": "In Å, with z along the outward normal. The atoms with lines are numbered, and the rest of the species and the slab's nearest atoms follow.", "cell_ang": [[12.857, 0.0, 0.0], [-2.052, 12.692, 0.0], [0.0, 0.0, 21.0]], "atoms": ["B1 0.00 0.00 0.00", "F2 0.95 0.00 0.95", "F3 -0.51 1.22 -0.32", "O4 0.77 -0.48 -1.40", "F -0.96 -0.98 0.15", "H 0.87 -1.45 -1.44", "Si 0.99 0.35 -2.85", "H -2.30 -0.86 -1.01", "H -2.37 2.29 -0.91", "O 1.19 -0.82 -3.92", "O -0.34 1.17 -3.15", "O 2.26 1.33 -2.71", "O -2.89 -0.57 -1.72", "O 1.11 -3.59 -1.77", "O -3.02 2.88 -1.29", "H 1.97 -3.70 -1.35", "O 3.38 -1.97 -3.15", "Si 2.23 -2.00 -4.29"]}, "run_times": ["the ground state of a slab in VASP, in PBEsol and then r²SCAN and then HSE06, with its answer to a field (116 atoms): 1,065 s on 16 vCPUs (AMD EPYC).", "a core hole of a slab in VASP, in PBEsol and then r²SCAN and then HSE06, 4 runs (116 atoms): 600 to 801 s each on 16 vCPUs (AMD EPYC, Intel Xeon)."]}